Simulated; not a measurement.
{"formula": "Sc2ZrTiP4", "space_group": "P2/m", "property": "orbital make-up of the electronic states", "method": {"name": "r²SCAN, with Löwdin's projections of the states", "program": "our DFT code", "known_error": "In our tests on 61 crystals, our DFT code and VASP agreed within 0.05 eV on a centre and 1 point on a share nine times in ten, but another choice of orbitals often changes a share by 10 to 60% of itself, and typically moves a centre by 0.1 eV, or by 0.3 for an early metal's d and 0.7 for a metal's p."}, "notes": ["Our DFT code projects the states on free atoms' orbitals, made orthogonal by Löwdin's method, and our own script averages over energy, so counts and shares are approximate.", "A shell's centre is the mean energy of the middle 80% of its filled states, over all its element's atoms, and its marks are the means around their 10% and 90% points. Its count includes its share of the bonds, so a formally empty shell has one too.", "Energies are from the Fermi level, and states are counted down to −17 eV. A shell may have gaps between its marks, so its centre is a mean and needn't be a level. Weight in a distant band can pull a mark far out, and the centre too.", "Densities of states are of both spins, and are converged to about 5%, except beside narrow peaks and in dips. Those at the Fermi level are averaged over about 0.1 eV, so beside a steep edge they take in its tail.", "The rest of the states lies in shells that aren't named, such as most elements' outer s, or in no orbital, as between the atoms. Most metals' empty p shells aren't projected on, so their neighbours' counts and shares take in part of that weight.", "The d shell of Sc is wide enough to take in part of the neighbours' states, so its weight in the filled states and at the Fermi level can be too high."], "structure": {"cell": {"a": 6.375, "b": 3.687, "c": 6.429, "beta": 109.36}, "sites": [["Sc", "1a", 0, 0, 0], ["Sc", "1e", 0.5, 0.5, 0], ["Zr", "1f", 0, 0.5, 0.5], ["Ti", "1g", 0.5, 0, 0.5], ["P", "2m", 0.2564, 0, 0.7466], ["P", "2n", 0.2605, 0.5, 0.2591]], "relaxed_in": "r²SCAN", "starting_structure": "a calculated one from the Alexandria database"}, "values": {"filled_shells": {"Sc 3d": {"electrons_per_atom": 1.9, "centre_eV": null, "lower_mark_eV": null, "upper_mark_eV": -0.9}, "Zr 4d": {"electrons_per_atom": 3.0, "centre_eV": null, "lower_mark_eV": null, "upper_mark_eV": -0.9}, "Ti 3d": {"electrons_per_atom": 2.8, "centre_eV": -2.8, "lower_mark_eV": -6.5, "upper_mark_eV": -0.3}, "P 3p": {"electrons_per_atom": 4.0, "centre_eV": -3.6, "lower_mark_eV": -5.2, "upper_mark_eV": -2.0}}, "states_at_the_fermi_level_per_eV_per_atom": 0.47, "mean_states_per_eV_per_atom_in_ranges_from_the_fermi_level": {"−1.5 to 0 eV": 0.2, "−0.3 to 0 eV": 0.38, "0 to 0.3 eV": 0.48, "0 to 1.5 eV": 0.73}, "shares_at_the_fermi_level_percent": {"Ti 3d": 42, "Sc 3d": 20, "Zr 4d": 19, "P 3p": 12, "the rest": 6}, "states_at_the_fermi_level_per_eV_per_atom_of_its_element": {"Sc 3d": 0.38, "Zr 4d": 0.73, "Ti 3d": 1.6, "P 3p": 0.12}}, "ground_state": {"method": "r²SCAN", "program": "our DFT code", "energy_above_hull_meV_per_atom": 48, "magnetic_order": "none"}, "notes_on_the_results": {"notes": ["Part of Sc 3d lies far down, among the s bands, which pull its lower mark down to −8.2 eV, and can pull its centre too, which comes out at −3.21 eV, so neither is given as a value.", "Part of Zr 4d lies far down, among the s bands, which pull its lower mark down to −8.8 eV, and can pull its centre too, which comes out at −3.69 eV, so neither is given as a value.", "Within 1.5 eV of the Fermi level the density of states, per eV and atom and averaged over about 0.1 eV, is highest (1.39) at the upper end of that range. Within 1.5 eV of the Fermi level it is lowest (0.11) at −1.15 eV."]}, "run_times": {"this_property": ["Our DFT code, r²SCAN single point with density of states (8 atoms, 360 k-points, 2,178-point k-mesh for the density of states): 27 s on 16 vCPUs (AMD EPYC)."]}}